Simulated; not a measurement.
{"formula": "BaNb2O6", "space_group": "Pmma", "property": "elastic stiffness", "method": {"name": "r²SCAN, from the stresses under small strains with the atoms relaxed, at 0 K", "program": "dft", "known_error": "In our tests of r²SCAN on semiconductors and insulators without moments, the bulk modulus was typically 6% from the measured one (167 crystals), and the shear modulus 4%, mostly too high (57)."}, "notes": ["The remaining notes are on the crystal's structure and ground state.", "A real form can lie above another if it is made at high pressure or temperature. DFT can also misrank two forms, as r²SCAN puts rutile above anatase, and hcp Co above bcc.", "The gap in r²SCAN is typically 20 to 30% too narrow, by our tests."], "caution": "Some of these results are doubtful; see the notes after them.", "structure": {"cell": {"a": 10.506, "b": 3.924, "c": 6.161}, "sites": [["Ba", "2e", 0.25, 0, 0.1828], ["Nb", "4j", 0.0775, 0.5, 0.7147], ["O", "2b", 0, 0.5, 0], ["O", "2f", 0.25, 0.5, 0.844], ["O", "4i", 0.0849, 0, 0.7205], ["O", "4j", 0.1076, 0.5, 0.3968]], "relaxed_in": "r²SCAN", "starting_structure": "a calculated one from the Materials Project"}, "values": {"bulk_modulus_GPa": null, "shear_modulus_GPa": null, "young_modulus_GPa": null, "poisson_ratio": null, "elastically_stable": null, "elastic_constants_GPa": null, "density_g_per_cm3": 5.48}, "measured": ["Measured on BaNb2O6 (orthorhombic): density 5.44 g/cm³ (298 K).", "Measured on Ba(NbO3)2 (phase not stated): density 5.44 g/cm³."], "ground_state": {"method": "r²SCAN", "program": "dft", "energy_above_hull_meV_per_atom": 36, "magnetic_order": "none"}, "notes_on_the_results": {"notes": ["A strain of about 1% moves atoms by up to 0.16 Å, and that cell ends about 5 meV per atom below the relaxed crystal. So the crystal is unstable, or only a small barrier keeps it from a lower structure, and there are no reliable elastic constants. Atoms of the site Nb move furthest, one of them roughly along b, under the strain ε₃ = −1%, ε₆ = +1.5% (x along a and y in the plane of a and b).", "A linear fit to the stresses all the same gives, in GPa, C₁₁ = 187, C₁₂ = 67.3, C₁₃ = 109, C₂₂ = 451, C₂₃ = 62.5, C₃₃ = 237, C₄₄ = 45.5, C₅₅ = 12.0, C₆₆ = 53.4 (atoms relaxed under strains of about 1%, x along a and y in the plane of a and b). Hill's mean of those gives a bulk modulus of 145 GPa and a shear modulus of 48.9 GPa. These numbers may be far off, and don't count as results.", "That fit includes the lower structure's stress, so its numbers aren't this crystal's.", "The remaining notes are on the crystal's structure and ground state.", "The crystal lies 36 meV per atom above another structure of this formula, a measured one (COD 1534920) in space group P2_1/c."]}, "run_times": {"this_property": ["r²SCAN relaxation in a fixed cell for the elastic constants, 6 runs (18 atoms, 80 k-points): from 27 s (9 steps) to 54 s (20 steps) on 16 vCPUs (AMD EPYC), summing to 4.3 min."]}}